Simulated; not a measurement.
{"formula": "Sr3Ga2Ge3", "space_group": "Cmcm", "property": "orbital make-up of the electronic states", "method": {"name": "r²SCAN, with Löwdin's projections of the states", "program": "our DFT code", "known_error": "In our tests on 61 crystals, our DFT code and VASP agreed within 0.05 eV on a centre and 1 point on a share nine times in ten, but another choice of orbitals often changes a share by 10 to 60% of itself, and typically moves a centre by 0.1 eV, or by 0.3 for an early metal's d and 0.7 for a metal's p."}, "notes": ["Our DFT code projects the states on free atoms' orbitals, made orthogonal by Löwdin's method, and our own script averages over energy, so counts and shares are approximate.", "A shell's centre is the mean energy of the middle 80% of its filled states, over all its element's atoms, and its marks are the means around their 10% and 90% points. Its count includes its share of the bonds, so a formally empty shell has one too.", "Energies are from the Fermi level, and states are counted down to −17 eV. A shell may have gaps between its marks, so its centre is a mean and needn't be a level. Weight in a distant band can pull a mark far out, and the centre too.", "Densities of states are of both spins, and are converged to about 5%, except beside narrow peaks and in dips. Those at the Fermi level are averaged over about 0.1 eV, so beside a steep edge they take in its tail.", "The rest of the states lies in shells that aren't named, such as most elements' outer s, or in no orbital, as between the atoms. Most metals' empty p shells aren't projected on, so their neighbours' counts and shares take in part of that weight.", "The empty d shell of Sr is projected on for the shares, and not for the counts.", "The d shell of Sr is wide enough to take in part of the neighbours' states, so its weight at the Fermi level can be too high."], "structure": {"cell": {"a": 4.492, "b": 12.024, "c": 15.053}, "sites": [["Sr", "4c", 0, 0.1573, 0.25], ["Sr", "8f", 0, 0.4314, 0.107], ["Ga", "8f", 0, 0.2619, 0.5977], ["Ge", "4c", 0, 0.8559, 0.25], ["Ge", "8f", 0, 0.1428, 0.0471]], "relaxed_in": "r²SCAN", "starting_structure": "a calculated one from the Alexandria database"}, "values": {"filled_shells": {"Ga 4s": {"electrons_per_atom": 1.2, "centre_eV": -6.92, "lower_mark_eV": -10.4, "upper_mark_eV": -3.6}, "Ga 4p": {"electrons_per_atom": 2.3, "centre_eV": -3.74, "lower_mark_eV": -9.0, "upper_mark_eV": -1.2}, "Ge 4s": {"electrons_per_atom": 1.5, "centre_eV": -8.25, "lower_mark_eV": -10.3, "upper_mark_eV": -3.7}, "Ge 4p": {"electrons_per_atom": 3.4, "centre_eV": -2.37, "lower_mark_eV": -5.6, "upper_mark_eV": -0.7}}, "states_at_the_fermi_level_per_eV_per_atom": 0.2, "mean_states_per_eV_per_atom_in_ranges_from_the_fermi_level": {"−1.5 to 0 eV": 0.36, "−0.3 to 0 eV": 0.26, "0 to 0.3 eV": 0.23, "0 to 1.5 eV": 0.46}, "shares_at_the_fermi_level_percent": {"Ge 4p": 36, "Sr 4d": 35, "Ga 4p": 12, "Ga 4s": 5, "Ge 4s": 4, "the rest": 9}, "states_at_the_fermi_level_per_eV_per_atom_of_its_element": {"Sr 4d": 0.19, "Ga 4s": 0.037, "Ga 4p": 0.092, "Ge 4s": 0.021, "Ge 4p": 0.19}}, "ground_state": {"method": "r²SCAN", "program": "our DFT code", "energy_above_hull_meV_per_atom": 84, "magnetic_order": "none"}, "notes_on_the_results": {"notes": ["Within 1.5 eV of the Fermi level the density of states, per eV and atom and averaged over about 0.1 eV, is highest (0.65) at +0.85 eV. Within 1.5 eV of the Fermi level it is lowest (0.20) at the Fermi level."]}, "run_times": {"this_property": ["Our DFT code, r²SCAN single point with density of states, 2 runs (16 atoms, 243 k-points, 1,280-point k-mesh for the density of states): 75 to 85 s each on 16 vCPUs (AMD EPYC).", "Of these, the runs added for the analysis of the shells (methods run: r²SCAN) used 20 vCPU-minutes.", "Of these, the runs added for the analysis of the Fermi level (methods run: r²SCAN) used 23 vCPU-minutes.", "A calculation may also rest on runs that weren't added for it."]}}